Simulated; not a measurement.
{"formula": "C2H7CuNO6P2", "space_group": "P2_1/c", "property": "magnetic ground state among collinear orders", "method": {"name": "r²SCAN+rVV10", "program": "dft", "known_error": "On insulators without a U in our tests, it told rightly whether a magnet has a net moment or is an antiferromagnet in 124 of 135, missed measured ordered moments by 0.4 μB on average, and gave an order to 9 of 22 that really have none. Its competing phases and elements may have used any of our builds. Put on one zero, their energies agreed within 0.13 meV per atom in nine of ten, but about one magnetic run in fifty ended in another state."}, "notes": ["The moments are spins alone, and a site's is that within a sphere whose radius is about 0.4 of its atom's shortest bond.", "A label such as O4 counts that element's sites, in the structure's order.", "r²SCAN binds monovalent Cu in oxides too weakly against divalent Cu and the metal, by about 0.1 eV for each Cu atom in our test against measurement. So it makes Cu₂O unstable against CuO and Cu, though the real one is stable.", "Without a U, the gap in r²SCAN+rVV10 of a compound with moments on an open d shell can be several times too narrow."], "caution": "Some of these results are doubtful; see the notes after them.", "values": {"magnetic_order": "antiferromagnetic", "kind_of_order_is_decided_in_this_method": false, "net_moment_μB_per_formula_unit": 0.0, "site_moments_μB": {"N": [0.04, -0.04], "Cu": [0.69, -0.69], "O4": [0.05, -0.05]}, "list_of_orders": [{"order": "the ground state's order (spins opposed in all of the Cu–Cu pairs at 3.03 Å, all at 4.59 Å, all at 6.64 Å and all at 7.48 Å)", "energy_meV_per_magnetic_atom": -0.3}, {"order": "spins opposed in all of the Cu–Cu pairs at 3.03 Å, none at 4.59 Å, half at 6.64 Å and half at 7.48 Å", "energy_meV_per_magnetic_atom": -0.2}, {"order": "spins opposed in none of the Cu–Cu pairs at 3.03 Å, none at 4.59 Å, none at 6.64 Å and all at 7.48 Å", "energy_meV_per_magnetic_atom": -0.2}, {"order": "spins opposed in all of the Cu–Cu pairs at 3.03 Å, all at 4.59 Å, none at 6.64 Å and all at 7.48 Å", "energy_meV_per_magnetic_atom": -0.2}, {"order": "parallel spins", "energy_meV_per_magnetic_atom": 0}]}, "structure": {"cell": {"a": 8.714, "b": 7.346, "c": 13.177, "beta": 123.93}, "sites": [["N", "4e", 0.2405, 0.1785, 0.4757], ["H", "4e", -0.0013, 0.7836, 0.3289], ["H", "4e", 0.0471, 0.7539, 0.6267], ["H", "4e", 0.0977, 0.1316, 0.0119], ["H", "4e", 0.1715, 0.5498, 0.043], ["H", "4e", 0.2077, 0.0942, 0.4043], ["H", "4e", 0.2493, 0.1466, 0.6374], ["H", "4e", 0.4585, 0.6095, 0.6715], ["Cu", "4e", 0.4745, 0.1956, 0.0252], ["C", "4e", 0.0879, 0.189, 0.9323], ["C", "4e", 0.2698, 0.0633, 0.5774], ["P", "4e", 0.116, 0.4982, 0.3546], ["P", "4e", 0.4914, 0.0198, 0.3325], ["O", "4e", 0.0221, 0.6602, 0.3748], ["O", "4e", 0.035, 0.0383, 0.7215], ["O", "4e", 0.328, 0.5222, 0.4309], ["O", "4e", 0.3829, 0.6133, 0.8586], ["O", "4e", 0.4287, 0.0107, 0.1949], ["O", "4e", 0.4759, 0.2157, 0.3598]], "relaxed_in": "r²SCAN+rVV10", "starting_structure": "a measured one from the Crystallography Open Database"}, "ground_state": {"method": "r²SCAN+rVV10", "program": "dft", "energy_above_hull_meV_per_atom": 134}, "notes_on_the_results": {"notes": ["By their coarse meshes of k-points, the list's energies can be several meV off.", "The lowest orders that were compared lie within 1 meV per magnetic atom of each other, so in this method the crystal would order only below about 10 K, if at all, unless other pairs of spins couple more strongly.", "The magnetic order is undecided, since the lowest states are too close to rank with confidence. One of them has a net moment of 0.5 μB per formula unit, and the values are for another. Spins are opposed in all of the Cu–Cu pairs at 3.04 Å. The spins form alternating (011) layers, 2.4 to 3.7 Å apart.", "This is the lowest state found from 13 collinear starts. The list's distances and energies, per Cu, are from rougher runs with fewer k-points, on the structure relaxed from parallel spins. With the two compared states relaxed and with the full k-points, this state lies 0.7 meV per Cu below parallel spins. The gap depends on the order: in r²SCAN+rVV10 and on the same k-points, another state, with a net moment of 0.5 μB per formula unit, has a gap that is 0.08 eV narrower. In the rougher runs, an opposed order at −0.2 meV per Cu has a gap in r²SCAN+rVV10 that is 0.16 eV wider than parallel spins'. The list leaves out further states, from −0.1 up."]}}